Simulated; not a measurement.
{"formula": "CsNaPbO3", "space_group": "Cmcm", "property": "relaxed structure and formation energy", "method": {"name": "r²SCAN", "program": "dft", "known_error": "On oxides and halides in our tests, it missed measured formation enthalpies by 0.07 eV per atom and volumes by 1% on average. Its competing phases and elements may have used any of our builds. Put on one zero, their energies agreed within 0.13 meV per atom in nine of ten, but about one magnetic run in fifty ended in another state."}, "notes": ["A learned potential took the relaxation's first steps, and DFT finished it. No distortion of lower symmetry was looked for, except any that an order of spins or orbitals brings, so the crystal may be unstable against one.", "The values with spin–orbit coupling rest on a further run, with no atom moved. All the others leave it out. In our tests on four compounds of Pb, formation energies lay 0.12 eV per atom below measured enthalpies on average without the coupling, and 0.03 below with it.", "The hull is built from a list of measured and predicted phases of these elements, in the same method. Most of those were relaxed by a learned potential and then loosely by DFT, which in a few left the potential's cell as it was.", "Without spin–orbit coupling, which lowers free atoms of Tl, Pb, Bi and Po, the cohesive energy is too high.", "A label such as O1 counts that element's sites, in the structure's order.", "The formation energy is relative to bcc Cs, bcc Na, fcc Pb and O₂ molecules.", "Our list of phases has no other structure of this formula, so none was compared.", "The gap in r²SCAN is typically 20 to 30% too narrow, by our tests."], "values": {"formation_energy_eV_per_atom": -1.386, "energy_above_hull_meV_per_atom": 38, "cohesive_energy_eV_per_atom": 3.57, "band_gap_eV": 1.41, "gap_is_direct": true, "least_direct_gap_eV": 1.41, "density_g_per_cm3": 6.19, "volume_Å3_per_atom": 18.39, "magnetic_order": "none", "formation_energy_with_spin_orbit_eV_per_atom": -1.351, "band_gap_with_spin_orbit_eV": 1.39, "least_direct_gap_with_spin_orbit_eV": 1.39, "dimensions_of_bonding": 3, "is_polar": false, "nearest_neighbours_Å": {"Pb–O": 2.03, "Na–O": 2.29, "Cs–O": 3.05}, "neighbours": {"Cs": "12 O (4 at 3.05 to 3.10 and 8 at 3.57 to 3.75 Å), 3 Na (2 at 3.57 and 1 at 3.65 Å) and 5 Pb (2 at 3.73, 1 at 3.82 and 2 at 3.88 Å) [distorted CsO₁₂ cuboctahedron; 2 more Na at 3.83 Å]", "Na": "5 O (1 at 2.29 and 4 at 2.42 Å) [NaO₅ square pyramid]", "Pb": "5 O (1 at 2.03 and 4 at 2.19 Å) [PbO₅ square pyramid]", "O1": "1 Pb at 2.03 Å, 1 Na at 2.29 Å and 4 Cs (2 at 3.05 and 2 at 3.10 Å)", "O2": "2 Pb at 2.19 Å (99° apart), 2 Na at 2.42 Å and 4 Cs (2 at 3.57 and 2 at 3.75 Å)"}, "shortest_distances_of_other_pairs_Å": {"Pb–Pb": 3.32, "Na–Pb": 3.47, "Na–Na": 3.49}, "lowest_mixture_of_other_formulas": [{"formula": "Cs2PbO3", "space_group": "Cmcm", "share_of_atoms": 0.5, "formation_energy_eV_per_atom": -1.354, "structure_is_from": "the Materials Project"}, {"formula": "Na2PbO3", "space_group": "C2/c", "share_of_atoms": 0.5, "formation_energy_eV_per_atom": -1.494, "structure_is_from": "the Materials Project"}], "energy_above_that_mixture_meV_per_atom": 38}, "structure": {"cell": {"a": 6.194, "b": 11.79, "c": 6.044}, "sites": [["Cs", "4c", 0, 0.2349, 0.25], ["Na", "4c", 0, 0.9257, 0.25], ["Pb", "4c", 0, 0.5587, 0.25], ["O", "4c", 0, 0.7312, 0.25], ["O", "8e", 0.2706, 0, 0]], "relaxed_in": "r²SCAN", "before_relaxation": {"source": "a calculated one from the Alexandria database", "space_group": "Cmcm", "cell": {"a": 6.277, "b": 12.084, "c": 6.117}, "sites": [["Cs", "4c", 0, 0.237, 0.25], ["Na", "4c", 0, 0.9246, 0.25], ["Pb", "4c", 0, 0.5588, 0.25], ["O", "4c", 0, 0.7295, 0.25], ["O", "8e", 0.2702, 0, 0]]}}, "notes_on_the_results": {"notes": ["Through its 5 O, Na shares edges with 2 Na and 2 Pb, and corners with 5 Pb. Through its 5 O, Pb shares edges with 2 Na and 2 Pb, and corners with 5 Na. That count leaves out Cs.", "No moments survive from a start with parallel spins.", "The band gap is direct, at Γ."]}, "run_times": {"relaxation_and_ground_state": ["The learned potential PET-MAD, first guess at the structure, which DFT may not use (12 atoms): 14 s on 4 vCPUs (Intel Xeon).", "r²SCAN single point, 3 runs (12 atoms): from 10 s (36 k-points) to 17 s (48 k-points, spin-polarised) on 4 vCPUs (Intel Xeon), summing to 38 s.", "r²SCAN relaxation (12 atoms, 48 k-points, 5 steps): 9 s on 4 vCPUs (Intel Xeon).", "r²SCAN single point with band energies, 2 runs (12 atoms, 48 k-points): 8 s (bands at 17 k-points) and 19 s (bands at 58 k-points) on 4 vCPUs (Intel Xeon).", "r²SCAN+SOC single point with band energies (12 atoms, 36 k-points, bands at 11 k-points): 7 s on 16 vCPUs (Intel Xeon).", "Together these used 7.7 vCPU-minutes."]}}